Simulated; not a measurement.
{"material": "amorphous B₃₅Si₃₁C₂₅O₉ at 2.072 g/cm³", "family": "covalent amorphous films", "design": {"base": "B", "second": "O", "second_percent": 9, "third": "Si", "third_percent": 31, "fourth": "C", "fourth_percent": 25, "packing": 81}, "nominal_atomic_percent": {"B": 35.0, "C": 25.0, "O": 9.0, "Si": 31.0}, "method": "One cell of this glass, which learned potentials quenched from the melt and DFT then relaxed. One cell's values scatter about the glass's. Springs hindered gas molecules from forming while it was hot, and O from bonding to C or H. The density is an input. So fast a quench leaves far more dangling bonds than a real film has, and the composition may really crystallise or unmix. VASP then calculated the cells in r²SCAN+rVV10 at one k-point, without spin. A cell counts as relaxed if no force is over 0.15 eV/Å. A learned potential proposes how the ions follow a strain or a field, and directions in which it slides are pinned. That can leave one cell's modulus a fifth too high. The moduli are Voigt's averages, an upper bound. Neighbours are counted within 0.4 Å of the sum of their covalent radii but not across four-membered rings, and their means are over the atoms other than hydrogen. The mean bond length averages each kind of bond's median, and leaves out bonds to hydrogen. The formation energy is from the elements' crystals and molecules, whose runs had their own cutoff and k-meshes, with no correction. The electrons' responses are plain r²SCAN's. The spectrum is of independent electrons on a finer mesh, with the empty bands raised by HSE06's shift. The index is at 633 nm, from ε∞ in a finite field, with that spectrum's dispersion. A defect's absorption can pull a cell's index below √ε∞.", "check_against_measurements": {"summary": "Against measurements on deposited films, at their measured densities, this method's mean error, and its root-mean-square error in a change, were: Young's modulus 15% high and 31% (9 cases, and 4 with no value); index 31% high and 76% (10 cases, and 7 with no value); dielectric constant κ 4% low and 23% (13 cases, and 1 with no value). Over amorphous materials of all sorts, they were 1% high and 2% for 50 bond lengths, and 1% high and 13% for 53 coordination numbers. The index did no better than predicting no change. No formation energy or thermal conductivity was compared.", "properties": {"Young's modulus": {"bar": "missed, with an error in a change of 31%, against a bar of 22% and 143% for predicting no change", "least_change_taken_as_resolved": "37%"}, "dielectric constant κ": {"bar": "missed, with an error in a change of 23%, against a bar of 15% and 40% for predicting no change", "least_change_taken_as_resolved": "27%"}, "mean bond length": {"bar": "missed, with an error in a change of 2.7% among films, against a bar of 2% and 22% for predicting no change", "least_change_taken_as_resolved": "4%"}, "mean coordination number": {"bar": "missed, with an error in a change of 13% (15% among films), against a bar of 10% and 69% for predicting no change", "least_change_taken_as_resolved": "17%"}}, "failed": {"refractive index": "an error in a change of 76%, against a bar of 3.5% and 18% for predicting no change"}}, "atoms_in_the_cell": {"B": 36, "C": 26, "O": 9, "Si": 32}, "density_g_per_cm3": 2.072, "youngs_modulus_gpa": 115.734, "mean_coordination": 3.631, "mean_bond_length_angstrom": 1.841, "formation_energy_ev_per_atom": 0.046, "pressure_gpa": -2.02, "bulk_modulus_gpa": 71.736, "shear_modulus_gpa": 47.004, "failures": [], "structure_from_the_learned_potential": {"cubic_cell_side_angstrom": 11.181, "positions_angstrom": {"B": [[6.547, 6.448, 0.363], [3.859, 5.899, 7.1], [6.193, 0.409, 6.138], [4.219, 2.383, 5.965], [3.533, 7.473, 0.615], [8.449, 0.124, 2.573], [8.466, 10.567, 9.418], [3.746, 11.06, 6.223], [5.957, 9.751, 10.683], [2.258, 4.529, 3.38], [8.853, 9.497, 4.575], [2.704, 4.1, 7.3], [0.134, 5.536, 3.133], [2.725, 0.488, 0.233], [9.488, 3.67, 9.372], [8.969, 2.932, 4.529], [1.977, 0.529, 4.623], [10.003, 0.604, 3.358], [6.236, 7.205, 7.226], [8.49, 10.344, 1.18], [5.013, 5.933, 0.112], [5.283, 10.161, 8.118], [7.635, 10.347, 10.889], [9.734, 1.774, 7.824], [1.036, 4.49, 1.066], [4.021, 0.957, 1.143], [1.79, 10.658, 3.278], [6.029, 9.75, 6.449], [6.536, 3.23, 5.427], [10.078, 0.902, 10.103], [0.22, 10.829, 2.728], [0.787, 1.849, 0.206], [10.02, 0.241, 1.618], [5.324, 6.998, 3.96], [7.844, 8.847, 5.659], [9.445, 4.438, 5.177]], "C": [[7.45, 2.522, 4.417], [1.423, 5.352, 2.32], [6.425, 11.06, 7.6], [2.187, 0.104, 6.142], [3.026, 2.816, 6.818], [8.759, 0.705, 7.155], [1.803, 2.05, 4.34], [10.689, 1.017, 0.391], [10.307, 5.243, 4.177], [10.104, 10.648, 9.314], [7.765, 0.11, 8.146], [7.439, 7.207, 1.107], [4.668, 7.108, 7.501], [2.259, 2.962, 3.454], [1.562, 3.094, 0.755], [6.856, 8.416, 6.519], [2.521, 5.454, 7.823], [3.84, 6.669, 10.462], [4.452, 9.79, 6.735], [4.725, 0.972, 5.714], [5.237, 9.39, 9.433], [9.374, 2.117, 9.353], [11.153, 1.768, 7.077], [10.061, 1.992, 4.089], [8.85, 10.945, 4.141], [10.322, 6.51, 3.672]], "O": [[10.59, 4.361, 9.733], [4.576, 7.909, 4.613], [5.026, 3.439, 5.314], [8.436, 4.369, 8.792], [3.083, 5.145, 4.287], [9.098, 5.093, 6.323], [6.917, 3.728, 6.625], [5.589, 5.76, 4.514], [6.99, 6.133, 7.609]], "Si": [[7.651, 1.309, 9.861], [0.175, 2.136, 5.281], [0.922, 10.862, 0.745], [4.615, 9.164, 1.014], [0.152, 9.46, 10.176], [1.821, 8.709, 8.709], [10.426, 10.973, 7.463], [1.167, 6.739, 7.497], [4.34, 5.043, 5.31], [4.758, 3.966, 0.615], [5.767, 7.477, 2.017], [2.166, 1.336, 9.697], [10.85, 7.557, 0.249], [1.746, 7.161, 1.659], [1.174, 9.858, 6.752], [3.875, 8.186, 6.117], [5.817, 1.898, 0.775], [7.981, 0.851, 5.41], [5.326, 0.203, 4.117], [7.874, 4.832, 7.371], [2.846, 3.396, 10.509], [3.084, 2.597, 1.798], [2.472, 5.551, 9.738], [1.568, 7.974, 5.526], [8.87, 8.332, 1.358], [0.243, 5.461, 10.649], [3.715, 10.674, 2.53], [4.14, 7.96, 9.128], [1.129, 8.71, 3.338], [6.95, 1.447, 2.891], [1.824, 1.507, 7.382], [9.96, 8.283, 3.473]]}}, "structure_relaxed_by_dft": {"cubic_cell_side_angstrom": 11.181, "positions_angstrom": {"B": [[6.468, 6.389, 0.227], [3.832, 5.898, 7.013], [6.213, 0.421, 6.139], [4.266, 2.447, 5.959], [3.397, 7.53, 0.541], [8.559, 0.073, 2.553], [8.483, 10.522, 9.393], [3.782, 11.134, 6.201], [5.927, 9.739, 10.655], [2.242, 4.622, 3.332], [8.852, 9.308, 4.6], [2.76, 4.203, 7.236], [0.078, 5.384, 3.07], [2.779, 0.47, 0.284], [9.419, 3.633, 9.425], [9.113, 2.659, 4.609], [1.95, 0.774, 4.77], [10.107, 0.319, 3.5], [6.252, 7.176, 7.185], [8.287, 10.278, 1.187], [4.896, 5.947, 0.144], [5.229, 10.25, 8.161], [7.582, 10.352, 10.883], [9.728, 1.762, 7.942], [0.949, 4.459, 1.027], [4.018, 0.972, 1.289], [1.912, 10.985, 3.4], [6.056, 9.751, 6.635], [6.594, 3.255, 5.425], [10.145, 0.889, 10.17], [0.42, 10.675, 2.74], [0.796, 1.797, 0.067], [10.18, 0.412, 1.78], [5.326, 7.046, 3.826], [7.987, 8.778, 5.83], [9.81, 4.22, 5.383]], "C": [[7.541, 2.538, 4.443], [1.4, 5.365, 2.238], [6.41, 11.101, 7.629], [2.242, 0.213, 6.213], [3.096, 2.892, 6.823], [8.772, 0.697, 7.21], [1.657, 2.283, 4.457], [10.743, 0.919, 0.472], [10.346, 5.022, 4.182], [10.126, 10.652, 9.342], [7.772, 0.082, 8.184], [7.361, 7.167, 0.975], [4.669, 7.1, 7.412], [2.168, 3.078, 3.518], [1.457, 3.039, 0.746], [6.889, 8.443, 6.616], [2.451, 5.523, 7.776], [3.739, 6.682, 10.415], [4.478, 9.85, 6.708], [4.763, 1.036, 5.676], [5.199, 9.38, 9.403], [9.337, 2.081, 9.493], [11.165, 1.737, 7.233], [10.129, 1.662, 4.233], [8.817, 10.748, 4.128], [10.17, 6.255, 3.596]], "O": [[10.536, 4.369, 9.642], [4.66, 8.003, 4.521], [5.079, 3.493, 5.254], [8.317, 4.283, 8.865], [3.137, 5.256, 4.171], [9.218, 4.917, 6.438], [6.936, 3.705, 6.645], [5.622, 5.845, 4.457], [7.039, 6.115, 7.543]], "Si": [[7.599, 1.262, 9.916], [11.102, 2.483, 5.492], [0.997, 10.774, 0.804], [4.456, 9.217, 0.951], [0.198, 9.484, 10.178], [1.838, 8.777, 8.659], [10.479, 11.034, 7.492], [1.276, 6.92, 7.313], [4.372, 5.078, 5.214], [4.618, 4.014, 0.722], [5.636, 7.371, 1.812], [2.185, 1.317, 9.726], [10.822, 7.535, 0.142], [1.648, 7.174, 1.576], [1.213, 9.932, 6.712], [3.926, 8.244, 6.012], [5.784, 1.979, 0.864], [8.109, 0.785, 5.406], [5.42, 0.348, 4.054], [7.915, 4.786, 7.394], [2.806, 3.398, 10.502], [2.97, 2.609, 1.847], [2.4, 5.542, 9.694], [1.604, 8.143, 5.336], [8.828, 8.21, 1.263], [0.186, 5.425, 10.59], [3.783, 10.623, 2.651], [4.102, 7.926, 9.061], [0.834, 8.699, 3.164], [7.095, 1.526, 2.836], [1.867, 1.595, 7.451], [9.761, 8.013, 3.42]]}}, "run_times": ["melt and quenches on learned NEPs in LAMMPS, and an anneal on PET-MAD-S 1.6, 6 runs (97 to 103 atoms): 2,668 to 4,630 s each on 4 vCPUs (AMD EPYC, Intel Xeon).", "r²SCAN+rVV10 relaxation in VASP, 6 runs (97 to 103 atoms): 407 to 1,862 s each on 16 vCPUs (AMD EPYC).", "r²SCAN response to a field in VASP, with no result, 2 runs: 69 to 73 s each on 16 vCPUs (AMD EPYC).", "r²SCAN+rVV10 elastic constants in VASP, 6 runs (97 to 103 atoms): 636 to 1,806 s each on 16 vCPUs (AMD EPYC, Intel Xeon).", "HSE06 levels in VASP, 4 runs (97 to 103 atoms): 55 to 183 s each on 16 vCPUs (AMD EPYC, Intel Xeon).", "r²SCAN optical spectrum in VASP, 4 runs (97 to 103 atoms): 426 to 584 s each on 16 vCPUs (AMD EPYC, Intel Xeon).", "r²SCAN response to a field in VASP, 2 runs (97 to 103 atoms): 1,617 to 1,803 s each on 16 vCPUs (AMD EPYC).", "r²SCAN response to a field in VASP (again, by damped steps, as the Born charges had missed their sum rule), 2 runs (97 to 103 atoms): 3,603 to 6,299 s each on 16 vCPUs (Intel Xeon).", "r²SCAN+rVV10 force constants in VASP, 2 runs (97 to 103 atoms): 731 to 811 s each on 16 vCPUs (AMD EPYC)."]}